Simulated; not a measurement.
{"formula": "Zr2V2Co15", "space_group": "R-3m", "property": "magnetocrystalline anisotropy and orbital moments", "method": {"name": "r²SCAN with spin–orbit coupling, in the projected form, by second variation, summed by tetrahedra, without the spins' canting", "program": "dft", "known_error": "On 20 ferromagnetic metals in our tests, given their measured structures and orders, it had the measured easy direction for 16 and the anisotropy constant within a factor of two for 10, but another order can reverse its sign. r²SCAN has no unique form for spins that can tilt. On 60 random magnets with small cells, in the DFT code but with smearing, older PAW data and coarser k-meshes, the spin–orbit part in its multicollinear form, which we trust less, differed from the projected form's by a median of 21%, and had the other sign for 6."}, "notes": ["The anisotropy field is 2K/M, the magnetic hardness is √(K/μ₀M²), and the bound on the energy product is for a coercivity as large as that field.", "The anisotropy is for 0 K, and includes the dipolar energy. We haven't tested the orbital moments against measurements.", "An element's sites are numbered as they come in the structure.", "The remaining notes are on the crystal's structure and ground state.", "r²SCAN puts the magnetic metals Cr, Fe and Co too low in energy beside many of their compounds, so one that has been made can seem unstable, most of all where that element is among its competing phases.", "r²SCAN can give a metal moments that are too large, or that the real one lacks, and can choose the wrong order."], "values": {"anisotropy_constant_MJ_per_m3": 0.97, "anisotropy_energy_meV_per_magnetic_atom": 0.093, "easy_axis": "c", "direction_is_clear_of_the_k_point_error": true, "anisotropy_field_T": 2.3, "magnetic_hardness_parameter": 1.02, "bound_on_the_energy_product_kJ_per_m3": 231, "spin_magnetisation_T": 1.08, "orbital_moments_μB": {"spins along c": {"Zr": -0.03, "V": -0.02, "Co1": 0.061, "Co2": 0.088, "Co3": 0.074}, "spins along a": {"Zr": -0.023, "V": -0.019, "Co1": 0.065, "Co2": 0.076, "Co3": 0.078}}}, "structure": {"cell": {"a": 8.17, "c": 12.023}, "sites": [["Zr", "6c", 0, 0, 0.3479], ["V", "6c", 0, 0, 0.0954], ["Co", "9d", 0.5, 0, 0.5], ["Co", "18f", 0.2974, 0, 0], ["Co", "18h", 0.1637, 0.8363, 0.4846]], "relaxed_in": "r²SCAN", "starting_structure": "a calculated one from the Alexandria database"}, "ground_state": {"method": "r²SCAN", "program": "dft", "energy_above_hull_meV_per_atom": 49, "magnetic_order": "ferrimagnetic"}, "notes_on_the_results": {"notes": ["Spin–orbit coupling is added to the collinear state by second variation. In r²SCAN the spin moments within atomic spheres are Zr −0.39, V −0.46, Co1 1.66, Co2 1.77, Co3 1.72 μB. The magnetic atoms are taken to be those of Co1, Co2 and Co3.", "The easy axis is c. Spins at right angles to it, along a, cost 0.093 meV per magnetic atom more, so K = 0.97 MJ/m³, to within about 0.04 from the k-points and how they are summed.", "In meV per magnetic atom, the energy along a less that along c is made of +0.070 from spin–orbit coupling in second variation with smearing, +0.008 from removing the smearing and +0.015 from the dipolar fields between the atoms (without a sample's shape). Half the change in each element's spin–orbit energy is Zr −0.003, V −0.003, Co +0.075. That splits what two elements cause together equally between them, and would add up to the first part if second order were exact.", "Orbital moments are means over a site's atoms, projected on orthogonalised (Löwdin) atomic orbitals, in second variation, and positive where parallel to the atom's spin.", "The dipolar part is summed over the spin density of the run without spin–orbit coupling. It leaves out each atom's field on itself, taking an atom to be all the points that lie nearest to it.", "In its projected form, r²SCAN sees the spin density only along the direction that is being tested, so a tilt of the spins away from that direction has no exchange field. Symmetry lets the spins cant when they lie along some of these directions. The projected form leaves out the energy of that canting, which can exceed the whole anisotropy, and reverse its sign.", "The finest k-mesh has 1,400 points. The directions' energies are summed on it by tetrahedra, which have no smearing but converge more slowly with the k-mesh. The density, the spin and orbital moments and the elements' shares have a Gaussian smearing of 0.1 eV. The PAW data and the cutoff, of 561 eV, are the defaults of the DFT code."]}, "run_times": {"this_property": ["r²SCAN single point (19 atoms, 175 k-points, spin-polarised): 77 s on 8 vCPUs (Intel Xeon).", "NumPy and SciPy, dipolar sum over the spin density: 18 s on 8 vCPUs (Intel Xeon).", "r²SCAN single point with force-theorem magnetic anisotropy, continued from the converged state (19 atoms, 175 k-points, 1,400-point k-mesh for the non-self-consistent bands, spin-polarised): 13 min on 8 vCPUs (Intel Xeon).", "Together these used 2.0 vCPU-hours."]}}